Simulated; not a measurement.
{"formula": "TiNbAl2", "space_group": "P4/mmm", "property": "optical response and colour of a metal", "method": {"name": "r²SCAN", "program": "dft", "known_error": "In our tests on 21 metals, its reflectance near 633 nm missed the measured one by 4 percentage points in the median, but by 19 to 28 in copper, TiN and AuAl₂, and in an earlier test by 38 in VN."}, "notes": ["The spectrum is that of independent particles, without local fields or spin–orbit coupling. The free electrons' damping isn't calculated, but taken as 0.1 eV. The transitions between bands are smeared by 0.1 eV, and their lifetimes, which would smooth peaks and dips, are left out.", "A reflectance is a flat surface's at normal incidence, and the colour is that of its mirror reflection in daylight. They and ε are means over polarisations. The film is free-standing and has that mean ε, and the sunlight is AM1.5G. The sphere is far smaller than the wavelength, and a value for a range is a mean over photon energy.", "The lowest plasmon is taken as the first energy at which ε₁ rises through zero with an ε₂ under 2, or under 5 if that zero is sharp. The strongest peak of energy loss can lie far higher. Over 8 eV ε₁ often grazes zero, so the plasmon can be many eV wide, and another zero could have counted. Its energy hasn't been tested against measurement."], "structure": {"cell": {"a": 3.984, "c": 4.102}, "sites": [["Ti", "1a", 0, 0, 0], ["Nb", "1c", 0.5, 0.5, 0], ["Al", "2e", 0, 0.5, 0.5]], "relaxed_in": "r²SCAN", "starting_structure": "a calculated one from the Alexandria database"}, "values": {"unscreened_plasma_energy_of_free_electrons_eV": 5.26, "least_unscreened_plasma_energy_over_polarisations_eV": 5.06, "polarisation_of_plasmon_and_onset": "along c", "lowest_plasmon_eV": 16.39, "interband_onset_eV": null, "reflectance_percent": {"450 nm": 48, "550 nm": 49, "633 nm": 52, "650 nm": 53}, "permittivity_at_633_nm": {"ε1": -1.7, "ε2": 15}, "interband_ε2": {"0.5 eV": 46, "0.75 eV": 47, "1 eV": 33, "1.25 eV": 27, "1.5 eV": 22, "2 eV": 15, "3 eV": 15, "5 eV": 7.8}, "plasmonic_quality_−ε1/ε2_at_633_nm": 0.11, "colour_CIELAB": {"L*": 76, "a*": 1, "b*": 1, "C*": 1}, "sunlight_absorbed_by_an_opaque_piece_percent": 40, "daylight_through_a_10_nm_film_percent": 28, "width_of_hyperbolic_range_eV": 0.0, "absorption_of_a_small_sphere_in_water_um2_per_um3": {"400 to 700 nm": 16, "700 to 1350 nm": 5.6}, "mean_interband_ε2_from_800_to_2500_nm": 35}, "ground_state": {"method": "r²SCAN", "program": "dft", "energy_above_hull_meV_per_atom": 0, "magnetic_order": "none"}, "notes_on_the_results": {"notes": ["The free electrons' plasma energy is 5.26 eV (5.1 across c and 5.6 along c). The plasmon is given for light polarised along c, where the crystal conducts best. That polarisation's ε₁ first rises through zero at 2.43 eV, but with an ε₂ of 12 that is too damped to count as a plasmon. The lowest zero that is sharp, or has little loss, is the plasmon at 16.39 eV.", "Up to 8 eV, the mean ε₂ of the transitions between bands has a local peak of 11 at 6.6 eV. For light polarised along c, the ε₂ of the transitions between bands is already over 1 at 0.3 eV, the lowest energy that is looked at, so no onset is given. A clear window, in which it stays under 1 just above the plasmon, is looked for only where the plasmon lies under 5 eV.", "Between 0.5 and 5 eV, a small sphere of it in water absorbs with its most prominent peak at 4.88 eV, where its cross-section for each volume is 56 μm² per μm³ and ε is −0.42 + 6.6i for the polarisation that absorbs most. The sphere's plasmon needs ε₁ near −3.5 and a small ε₂.", "From 2.83 eV to 3.51 eV, ε₁ is negative for one polarisation and positive for another, and that is the widest of several such stretches. But to count as hyperbolic it has to be larger in size than ε₂ in both, and no such range is 0.05 eV wide. Within that stretch it comes nearest at 3.27 eV, where ε is −1.7 + 15i across c and 1.4 + 13i along c."]}, "run_times": {"this_property": ["r²SCAN single point with independent-particle optics (4 atoms, 896 k-points, 448-point k-mesh for the optics, 49 bands, k·p interpolation between the k-points): 27 s on 4 vCPUs (AMD EPYC)."]}}